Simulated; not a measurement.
{"formula": "Ge3Te2Se", "space_group": "Pmmn", "property": "effective masses", "method": {"name": "r²SCAN+rVV10 without spin–orbit coupling or phonons, as the bare bands' conductivity masses, averaged over each edge's carriers at 300 K", "program": "The DFT code and BoltzTraP2 26.3.1", "known_error": "In our tests against HSE06 with spin–orbit coupling, r²SCAN's mean masses were 8% off for the electrons of 12 semiconductors and 13% off for the holes of nine, which were mostly too light."}, "notes": ["A carrier's mass is the harmonic mean over directions.", "The distance to the next band is the least at one k-point, among the states within 0.1 eV of the edge.", "Spin–orbit coupling on its heavy atoms can change the masses markedly.", "Coordinates of k are in the reciprocal axes of the conventional cell."], "caution": "The crystal's structure or ground state is in some doubt; see the notes after the results.", "structure": {"origin_choice": 2, "cell": {"a": 4.131, "b": 12.363, "c": 5.924}, "sites": [["Ge", "2a", 0.25, 0.25, 0.2022], ["Ge", "4e", 0.25, 0.5897, 0.236], ["Te", "4e", 0.25, 0.5792, 0.7482], ["Se", "2a", 0.25, 0.25, 0.7727]], "relaxed_in": "r²SCAN+rVV10", "starting_structure": "a calculated one from the Alexandria database"}, "values": {"electron_mass_mₑ": 0.17, "electron_masses_by_direction_mₑ": {"along b": 0.15, "along a": 0.17, "along c": 0.18}, "electron_density_of_states_mass_mₑ": 0.67, "effective_density_of_conduction_states_at_300_K_per_cm3": 1.4e+19, "conduction_bottom_at": "near k = (0.48, 0.02, 0.5)", "distance_to_the_next_conduction_band_eV": 0.0, "hole_mass_mₑ": 0.12, "hole_masses_by_direction_mₑ": {"along a": 0.055, "along b": 0.18, "along c": 0.47}, "hole_density_of_states_mass_mₑ": 0.35, "effective_density_of_valence_states_at_300_K_per_cm3": 5.3e+18, "valence_top_at": "near k = (0, 0.11, 0)", "distance_to_the_next_valence_band_eV": 0.11}, "ground_state": {"method": "r²SCAN+rVV10", "program": "dft", "energy_above_hull_meV_per_atom": 67, "magnetic_order": "none"}, "notes_on_the_results": {"notes": ["The interpolation failed our checks on a uniform k-mesh of 180 points, so these masses are from one of 480, with any finer points near the band edges.", "The remaining notes are on the crystal's structure and ground state.", "Another structure of this formula, one from OQMD in space group P3m1, lies 22 meV per atom below the crystal.", "In r²SCAN+rVV10, a gap as narrow as this crystal's is often half the real one, or less."]}, "run_times": {"this_property": ["r²SCAN+rVV10 single point with band energies, 12 runs (12 atoms, 72 k-points): from 11 s (bands at 42 k-points) to 50 s (bands at 736 k-points) on 16 vCPUs (AMD EPYC), summing to 5.5 min.", "r²SCAN+rVV10 single point with band energies, 2 runs (12 atoms, 72 k-points, bands at 2 k-points): 14 to 15 s each on 4 vCPUs (AMD EPYC).", "BoltzTraP2, band interpolation and Boltzmann transport (12 atoms, 8 bands, 744 irreducible k-points): 31 s on 4 vCPUs (AMD EPYC).", "BoltzTraP2, band interpolation and Boltzmann transport (12 atoms, 8 bands, 2,108 irreducible k-points): 96 s on 32 vCPUs (Intel Xeon).", "Together these used 2.4 vCPU-hours."]}}